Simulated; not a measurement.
{"formula": "Ba4Ru3O10", "space_group": "Cmce", "property": "relaxed structure and ground state", "method": {"name": "LDA", "program": "dft", "in_general": "The crystal is relaxed with density functional theory in a plane-wave PAW code, using LDA, the local density approximation, with spin. DFT starts from a learned potential's guess (PET-MAD or PET-OMat) where that lies near the starting structure, and from the starting structure too where the guess goes far. A few collinear magnetic orders are tried wherever a moment survives, and the relaxation keeps the starting symmetry unless such an order lowers it. All this is at 0 K, for perfectly ordered crystals, without zero-point energy, spin–orbit coupling, a Hubbard U or long-range dispersion forces.", "caveats": ["The ground state's runs didn't search the filling of the open d or f shell, so a state of lower energy, perhaps with a gap, may have been missed.", "Its PAW files were made for PBE, and in tests two programs' LDA formation energies typically differed by 0.01 eV per atom, and by 0.02 in oxides."]}, "values": {"volume_Å3_per_atom": 13.87, "density_g_per_cm3": 7.13, "formation_energy_eV_per_atom": -2.274, "band_gap_eV": 0.0, "magnetic_order": "ferromagnetic", "net_spin_moment_μB_per_formula_unit": 0.69, "largest_atomic_spin_moment_μB": 0.17}, "structure": {"cell": {"a": 5.631, "b": 13.114, "c": 12.773}, "sites": [["Ba", "8f", 0, 0.0388, 0.3623], ["Ba", "8f", 0, 0.239, 0.1099], ["Ru", "4a", 0, 0, 0], ["Ru", "8f", 0, 0.1236, 0.8491], ["O", "8e", 0.25, 0.3758, 0.25], ["O", "8f", 0, 0.0362, 0.1538], ["O", "8f", 0, 0.2299, 0.3559], ["O", "16g", 0.2296, 0.1108, 0.9661]], "relaxed_in": "LDA", "starting_structure": "a calculated one from the Materials Project", "before_relaxation": {"space_group": "Cmce", "cell": {"a": 5.823, "b": 13.325, "c": 13.107}, "sites": [["Ba", "8f", 0, 0.0352, 0.3616], ["Ba", "8f", 0, 0.2403, 0.1118], ["Ru", "4a", 0, 0, 0], ["Ru", "8f", 0, 0.1233, 0.8515], ["O", "8e", 0.25, 0.3796, 0.25], ["O", "8f", 0, 0.034, 0.1518], ["O", "8f", 0, 0.2334, 0.353], ["O", "16g", 0.2308, 0.1099, 0.9651]]}}, "notes_on_the_results": {"notes": ["Relaxed Ba₄Ru₃O₁₀: space group Cmce, 34 atoms in the primitive cell, 13.87 Å³ per atom, 7.13 g/cm³", "Neighbours: Ba1 has 10 O at 2.51 to 2.93 Å. Ba2 has 11 O at 2.67 to 3.27 Å. Ru1 has 6 O (4 at 1.99 and 2 at 2.02 Å) and 2 Ru at 2.52 Å [RuO₆ octahedron, angles 81 to 99°]. Ru2 has 6 O at 1.89 to 2.10 Å and 1 Ru at 2.52 Å [RuO₆ octahedron, uneven bonds, angles 81 to 96°]. O1 has 2 Ru at 1.89 Å (179° apart) and 4 Ba (2 at 2.90 and 2 at 2.93 Å). O2 and O4 have 2 Ru at 1.98 to 2.10 Å (75 to 79° apart) and 4 Ba at 2.66 to 2.83 Å. O3 has 1 Ru at 1.92 Å and 5 Ba (1 at 2.51 and 4 at 2.85 to 3.27 Å). The shortest Ba–Ru distance is 3.36 Å and Ba–Ba 3.66 Å.", "Formation energy: −2.274 eV per atom, from bcc Ba (space group Im-3m), hcp Ru (space group P6_3/mmc) and O₂ molecules.", "Magnetism: undecided, since the lowest states are too close to rank with confidence. One has opposed spins and no net moment, and the results here are for another, which is ferromagnetic, with a net moment of 0.69 μB per formula unit (μ₀M = 0.034 T). The pairs that O bridges at over 140° are Ru–O–Ru at 3.79 Å (179°). The moments within atomic spheres, whose radii are about 0.4 of each atom's shortest bond and so grow with it, are Ru2 0.17, O1 0.05 μB.", "This is the lowest state found from 11 collinear starts. On the structure relaxed from parallel spins, rougher runs with fewer k-points give the states these energies in meV per magnetic atom, by the share of Ru2–Ru2 pairs that are opposed: parallel, 0; half at 3.79 Å, +1.9; no moments, +2.0. With the full k-points, and relaxed only where that promised a gain, the best other state lies 1.4 meV per magnetic atom higher. The atoms that count as magnetic here are 2/3 of the Ru.", "Band gap (LDA): none, so it is a metal. The density of states at the Fermi level, averaged over about 0.1 eV, is 0.66 per eV per atom. Its spin polarisation is 0%."]}, "run_times": {"this_calculation": ["The learned potential PET-MAD, first guess at the structure, which DFT may not use (34 atoms): 12 s on 4 vCPUs (AMD EPYC).", "LDA single point, 2 runs (34 atoms): 28 s (48 k-points, light settings) and 54 s (24 k-points, spin-polarised) on 4 vCPUs (Intel Xeon).", "LDA single point, 14 runs: from 15 s (34 atoms, 192 k-points) to 5.7 min (68 atoms, 96 k-points, spin-polarised) on 16 vCPUs, summing to 14 min.", "LDA relaxation (34 atoms, 80 k-points, spin-polarised, 7 steps): 37 s on 16 vCPUs (AMD EPYC).", "LDA single point with band energies (34 atoms, 192 k-points, bands at 99 k-points, spin-polarised): 53 s on 16 vCPUs (AMD EPYC).", "Together these used 4.1 vCPU-hours."]}}